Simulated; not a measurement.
{"fragment": "Al(CH3CH(CH2)CH3)Cl", "formula": "AlC4H9Cl", "abbreviations": {"CH3CH(CH2)CH3": "isobutyl, C4H9"}, "face": "IrAl(110)", "about": "Part of a network of reactions for the thermal atomic layer deposition of IrAl on itself. The slab was cut from the crystal at rev-vdW-DF2's lattice (a = 3.006 Å), and is 6.5 Å thick, with its lowest 50% of atoms held and Al and Ir outermost. In rev-vdW-DF2 it had the lowest surface energy, by only 1 to 3%, of 8 endings of 5 low-index faces that aren't polar, each in its smallest cell, at chemical potentials midway between those of the film's equilibria with its two neighbouring solids. In rev-vdW-DF2's tests of this slab with Cl, CO and an adatom, a finer k-mesh than the energies' moved an energy of adsorption by up to 0.04 eV (2.2%), a wider cell (where the site was the same) by 0.02 eV (1.0%), and more held layers by 0.08 eV (4.1%), where the percentages are of those energies' mean size.", "method": "Plane-wave PAW DFT. rev-vdW-DF2 made the structures and vibrations, from starts that learned potentials proposed, and r²SCAN+rVV10, optB88-vdW and RPBE are single points on those structures. optB88-vdW is close kin to rev-vdW-DF2, so their agreement shows little, and RPBE has no dispersion, so it binds large fragments too weakly. A star marks what is adsorbed. Each fragment is alone in its cell on a clean face, where a film that grows is crowded and rough. Energies are electronic, with no zero-point energy unless they say so. The slab is Al32Ir32, with its lowest 32 atoms held, in a cell of 1.02 nm² by 25 Å, with a dipole correction. Its k-mesh is 2×2 shifted for structures and 3×3 for energies, which are extrapolated from a Gaussian smearing of 0.2 eV. Each energy had a search for lower electronic states. rev-vdW-DF2's also tested for a magnet, and the other methods have spin only where it found one. Free molecules and solids were relaxed in rev-vdW-DF2 too, in cells and meshes of their own, and each method has one cutoff for them and the slab. Atoms count as bonded within 1.22 times the sum of their covalent radii plus 0.1 Å, and hollows of different stacking aren't told apart. Wavenumbers are with the slab held still, so by the reduced mass the stretch of a bond to one of its atoms is too low, by up to about half where that atom is much the lighter.", "search": "The learned potential PET-MAD relaxed 112 starts, which were made by docking it at random sites. It then tried 96 changes to the lowest. Another learned potential relaxed 144 more starts. DFT relaxed 5 of the proposed structures.", "known_errors": ["Against 9 binding energies of H, O and small molecules on Ru, Rh and Ir, derived from measurements, the mean absolute error was 0.33 eV (29% of the mean size) in rev-vdW-DF2, 0.49 (43%) in r²SCAN+rVV10, 0.33 (29%) in optB88-vdW and 0.29 (25%) in RPBE. In rev-vdW-DF2, all of them were too strong. RPBE's error is mostly that of NH₃ and two alkanes, which it binds too weakly or not at all. In rev-vdW-DF2, 7 differences between them of over 0.2 eV (0.61 on average) were 25% off, and 100% had the right sign. So rev-vdW-DF2 missed our pass mark (0.2 eV and 25%, with differences under 50% off and 85% right in sign). Trends between faces are barely tested. No measured case had a halogen, a precursor or a large ligand, or was on Mo or a compound.", "In all 26 whole reactions that were checked against tabulated enthalpies (of metal halides, carbonyls and RuO₄), all four methods put the way from the gaseous precursor to the film too far uphill, by a mean 1.6 to 1.9 eV a molecule (47% to 57% of the mean size). Their spread doesn't show this error, and how it's shared among the steps is unknown.", "A random 75 early fragments were searched again, about three times as hard and from another seed. In rev-vdW-DF2 that found a state over 0.1 eV lower (3% of a mean formation energy) in 6 of them, by at most 0.8 eV. The larger ones among them had had about 50 to 65 starts on PET-MAD, where later ones have 112."], "first_starts_that_became_something_else_on_PET-MAD": {"Al(CH3CH(CH2)CH3)* + Cl*": 13, "AlCl* + CH3CH(CH2)CH3*": 1}, "formation_energy_eV": {"reaction": "Al(solid) + 4 CH4(g) + HCl(g) → Al(CH3CH(CH2)CH3)Cl* + 4 H2(g)", "rev-vdW-DF2": -0.64, "r²SCAN+rVV10": -0.52, "optB88-vdW": -0.87, "RPBE": 0.88, "range": "1.75 eV, 241% of their mean size (0.35 eV without RPBE)", "signs": "differ, but only by RPBE's"}, "in_rev-vdW-DF2": {"bonded": "Al to 2 Al and 2 Ir; Cl to 1 Al", "bonds_to_the_slab_Å": {"Al1–Ir(s)": [2.55, 2.58], "Al1–Al(s)": [2.85, 2.97], "Cl15–Al(s)": [2.51]}, "own_bonds_Å": {"Al1–C2": 1.98, "C2–C5": 1.54, "C5–C7": 1.53, "C5–C11": 1.53, "Al1–Cl15": 2.28}, "bader_charge_e": 0.52, "bader_charges_e": {"Al1": 2.08, "C2": -0.67, "C5": 0.07, "C7": 0.01, "C11": 0.03, "Cl15": -0.85}, "work_function_eV": {"clean": 5.22, "with_it": 5.12}, "d_band_centre_of_the_bonded_atoms_when_clean_eV": -1.69, "largest_move_of_a_slab_atom_Å": 0.18, "wavenumbers_cm-1": "20 40 58 73 75 87 141 146 188 199 241 272 339 356 379 423 616 644 803 892 934 938 991 1039 1131 1156 1178 1288 1302 1344 1362 1385 1431 1435 1446 1452 2762 2898 2912 2923 2944 2971 2987 2992 2996", "structure_Å": "Al1 0.00 0.00 1.92; C2 0.97 -0.80 3.46; H3 0.60 -1.84 3.51; H4 0.63 -0.30 4.39; C5 2.50 -0.78 3.39; H6 2.82 -1.06 2.36; C7 3.05 0.62 3.67; H8 4.15 0.65 3.55; H9 2.82 0.92 4.71; H10 2.61 1.37 3.00; C11 3.13 -1.83 4.32; H12 2.78 -2.84 4.06; H13 4.23 -1.81 4.24; H14 2.85 -1.63 5.37; Cl15 -1.78 1.21 2.67; Al(s) -1.84 1.27 0.16; Al(s) 1.75 -1.27 -0.11; Ir(s) -0.89 -1.23 -0.17; Ir(s) 0.83 1.21 -0.17"}, "run_times": ["a search for a fragment's poses with the learned potential PET-MAD (79 atoms): 596 s on 16 vCPUs (AMD EPYC).", "relaxations with a learned potential, and not DFT (79 atoms): 52 s on one shared H100.", "rev-vdW-DF2 relaxation of a slab, 6 runs (64 to 79 atoms): 18 to 356 s each on 16 vCPUs (AMD EPYC, Intel Xeon).", "rev-vdW-DF2 single point on a slab, with a search for lower electronic states, 3 runs (64 to 79 atoms): 13 to 571 s each on 16 vCPUs (AMD EPYC, Intel Xeon).", "r²SCAN+rVV10 single point on a slab, with a search for lower electronic states, 2 runs (64 to 79 atoms): 79 to 205 s each on 16 vCPUs (AMD EPYC, Intel Xeon).", "optB88-vdW single point on a slab, with a search for lower electronic states, 2 runs (64 to 79 atoms): 30 to 48 s each on 16 vCPUs (AMD EPYC).", "RPBE single point on a slab, with a search for lower electronic states, 2 runs (64 to 79 atoms): 19 to 53 s each on 16 vCPUs (AMD EPYC, Intel Xeon).", "rev-vdW-DF2 force constants of an adsorbate by finite differences in the DFT code, 3 runs (79 atoms): 393 to 470 s each on 16 vCPUs (AMD EPYC, Intel Xeon)."]}